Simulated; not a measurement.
{"formula": "Ca2CuAu7", "space_group": "P-4m2", "property": "electric field gradients and quadrupole couplings", "method": {"name": "r²SCAN", "program": "dft", "known_error": "These runs use's own PAW data, which differ from the ground state's."}, "notes": ["The gradients are for atoms at rest. Vzz is the tensor's principal value of largest size. A coupling is the size of eQVzz/h, for the isotope's tabulated quadrupole moment Q (Stone, IAEA, INDC(NDS)-0833, 2021). A site's number counts its element's sites in the structure's order.", "Spin–orbit coupling is left out, which can move the gradients at and beside Au. In our tests it moved some heavy elements' by next to nothing, and Bi's in Bi₂Se₃ by over half."], "caution": "Some of these results are doubtful; see the notes after them.", "values": {"sites": {"Ca": {"Vzz_1e21_V_per_m2": 2.68, "asymmetry": 0.04, "isotope": "43Ca", "quadrupole_coupling_size_MHz": 2.64, "highest_NQR_line_MHz": 0.566}, "Cu": {"Vzz_1e21_V_per_m2": 2.39, "asymmetry": 0.0, "isotope": "63Cu", "quadrupole_coupling_size_MHz": 12.7, "highest_NQR_line_MHz": 6.37}, "Au1": {"Vzz_1e21_V_per_m2": 4.23, "asymmetry": 0.0, "Vzz_axis": "along c", "isotope": "197Au", "quadrupole_coupling_size_MHz": 56.0, "highest_NQR_line_MHz": 28.0}, "Au2": {"Vzz_1e21_V_per_m2": 14.4, "asymmetry": 0.0, "Vzz_axis": "along c", "isotope": "197Au", "quadrupole_coupling_size_MHz": 190, "highest_NQR_line_MHz": 95.0}, "Au3": {"Vzz_1e21_V_per_m2": 15.0, "asymmetry": 0.0, "Vzz_axis": "along c", "isotope": "197Au", "quadrupole_coupling_size_MHz": 199, "highest_NQR_line_MHz": 99.4}, "Au4": {"Vzz_1e21_V_per_m2": -34.2, "asymmetry": 0.06, "Vzz_axis": "along c (towards a neighbouring Au)", "isotope": "197Au", "quadrupole_coupling_size_MHz": 452, "highest_NQR_line_MHz": 226}, "Au5": {"Vzz_1e21_V_per_m2": -34.2, "asymmetry": 0.45, "Vzz_axis": "along c (towards a neighbouring Au)", "isotope": "197Au", "quadrupole_coupling_size_MHz": 452, "highest_NQR_line_MHz": 234}}}, "structure": {"cell": {"a": 3.932, "c": 13.272}, "sites": [["Ca", "2g", 0, 0.5, 0.2452], ["Cu", "1a", 0, 0, 0], ["Au", "1b", 0.5, 0.5, 0], ["Au", "1c", 0.5, 0.5, 0.5], ["Au", "1d", 0, 0, 0.5], ["Au", "2g", 0, 0.5, 0.6546], ["Au", "2g", 0, 0.5, 0.8567]], "relaxed_in": "r²SCAN", "starting_structure": "a calculated one from the Alexandria database"}, "ground_state": {"method": "r²SCAN", "program": "dft", "energy_above_hull_meV_per_atom": 79, "magnetic_order": "none"}, "notes_on_the_results": {"notes": ["By Löwdin's projections in the DFT code, Au3's d orbitals hold 9.76 electrons, and dxy + dx²−y² − (dxz + dyz)/2 − dz² is −0.02, with z along the axis of Vzz; Au4's d orbitals hold 9.73 electrons, and dxy + dx²−y² − (dxz + dyz)/2 − dz² is +0.04, with z along the axis of Vzz; Au5's d orbitals hold 9.73 electrons, and dxy + dx²−y² − (dxz + dyz)/2 − dz² is +0.03, with z along the axis of Vzz. These counts move charge from anions to cations, so they compare only between sites with like neighbours, and to about 0.03 electron. A positive imbalance makes Vzz more positive, but uneven p orbitals, which aren't counted, often outweigh it.", "The gradient at Au1, Au2, Au3, Au4 and Au5 is less sure than the known error says. Those of linear gold(I) were 11 to 38% too small, and those of square-planar gold(III) up to 1.9 mm/s off, most of all where the measured one is near zero.", "At Ca and Cu, a coarser mesh of k-points may change the gradient by up to a quarter, or by 0.04 × 10²¹ V/m² where it is small."]}, "run_times": {"this_property": ["r²SCAN single point with electric field gradients (10 atoms, 1,936 k-points): 4.1 min on 4 vCPUs (Intel Xeon).", "r²SCAN single point with electric field gradients on a coarser k-mesh as a check (10 atoms, 972 k-points): 2.1 min on 4 vCPUs (Intel Xeon).", "r²SCAN single point (10 atoms, 486 k-points): 1.7 min on 4 vCPUs (Intel Xeon).", "Together these used 32 vCPU-minutes."]}}